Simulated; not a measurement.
{"formula": "C4H12Cl4Se2Te", "space_group": "P2_1/c", "property": "band gap under pressure", "method": {"name": "r²SCAN+rVV10, from cells of slightly less and more volume with the shape and atoms relaxed, at 0 K", "program": "dft", "known_error": "In our tests of r²SCAN on nine mostly stiff crystals without moments, the gap's dE/d ln V was on average 1.0 eV from the measured one and its dE/dP 7 meV per GPa, though a soft crystal's error per GPa can be many times that."}, "notes": ["Its molecules, chains or layers are only weakly bound to one another, so the modulus, and any slope per GPa, is rough.", "The slopes leave out spin–orbit coupling, which can change them.", "The remaining notes are on the crystal's structure and ground state.", "With spin–orbit coupling a gap in r²SCAN+rVV10 is usually too narrow, so it needn't be nearer the real one than the gap without."], "caution": "Some of these results are doubtful; see the notes after them.", "values": {"gap_slope_with_pressure_meV_per_GPa": -9.7, "gap_slope_with_log_volume_eV": 0.1, "least_direct_gap_slope_with_log_volume_eV": 0.41, "hydrostatic_bulk_modulus_GPa": 10.6}, "structure": {"cell": {"a": 6.375, "b": 13.092, "c": 8.559, "beta": 115.63}, "sites": [["C", "4e", 0.1262, 0.231, 0.635], ["C", "4e", 0.4712, 0.1287, 0.372], ["H", "4e", 0.0092, 0.2356, 0.1834], ["H", "4e", 0.0289, 0.2024, 0.5039], ["H", "4e", 0.2327, 0.1705, 0.7191], ["H", "4e", 0.33, 0.1108, 0.4066], ["H", "4e", 0.4163, 0.5631, 0.1095], ["H", "4e", 0.4293, 0.6948, 0.0574], ["Te", "2a", 0, 0, 0], ["Se", "4e", 0.3392, 0.1644, 0.1276], ["Cl", "4e", 0.1167, 0.536, 0.2575], ["Cl", "4e", 0.2989, 0.6266, 0.6931]], "relaxed_in": "r²SCAN+rVV10", "starting_structure": "a measured one from the Crystallography Open Database"}, "ground_state": {"method": "r²SCAN+rVV10", "program": "dft", "energy_above_hull_meV_per_atom": 27, "band_gap_eV": 1.9, "band_gap_with_spin_orbit_eV": 1.75, "magnetic_order": "none"}, "notes_on_the_results": {"notes": ["With 2% less and more volume (steps of 0.02 in ln V), and the shape and atoms relaxed, the pressure changes by +0.23 and −0.19 GPa, which is a bulk modulus of 10.6 GPa. Each 1% of volume changes a by 0.62%, b by −0.03% and c by 0.62%, and the angles too.", "The r²SCAN+rVV10 gap changes by −2 meV when squeezed and by +2 meV when stretched, so dE/d ln V is 0.10 eV and dE/dP is −9.7 meV per GPa.", "The least direct gap changes by −8 meV when squeezed and by +9 meV when stretched, so its dE/d ln V is 0.41 eV and its dE/dP is −38.4 meV per GPa.", "A slope of under 1 eV in the volume is within the method's error, so even its sign is unsure.", "The remaining notes are on the crystal's structure and ground state.", "In our tests on crystals of molecules, so narrow a gap in r²SCAN+rVV10 was typically 25 to 40% narrower than HSE06's, which may itself be too narrow."]}, "run_times": {"this_property": ["r²SCAN+rVV10 relaxation in a fixed cell, 9 runs (46 atoms, 60 k-points): from 20 s (4 steps) to 1.7 min (6 steps) on 16 vCPUs, summing to 6.9 min.", "r²SCAN+rVV10 single point with band energies, 3 runs (46 atoms, 20 k-points, bands at 29 k-points): 14 to 21 s each on 16 vCPUs (Intel Xeon), summing to 49 s.", "Together these used 2.0 vCPU-hours."]}}